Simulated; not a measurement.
{"formula": "CeNiC2", "space_group": "Amm2", "property": "the elastic constants, and the bulk, shear and Young's moduli, in HSE06", "method": {"name": "small strains in HSE06, starting from the crystal as relaxed in HSE06", "program": "dft", "run_in": "HSE06", "as_run": ["There are no reliable elastic constants in HSE06. The change in r²SCAN's energies between the two k-meshes doesn't fit a stress that is linear in the strain, so it can't correct for the coarse k-mesh."], "in_general": "The crystal is relaxed in HSE06, with D3 dispersion if its ground state is in HSE06+D3 or has layers, chains or molecules, and strained slightly along each independent direction, in its magnetic order. Each cell's atoms are relaxed on a coarse k-mesh, and r²SCAN's change of stress on a fine one corrects for that, except in magnetic, correlated or nearly gapless insulators. The moduli are Hill's means at 0 K. The DFT code relaxes the crystal and each strained cell's atoms, and gives the stresses. Our own scripts combine them and fit the constants."}, "caution": "Some of these results are doubtful; see the notes after them.", "structure": {"cell": {"a": 3.879, "b": 4.524, "c": 6.107}, "sites": [["Ce", "2a", 0, 0, 0], ["Ni", "2b", 0.5, 0, 0.3926], ["C", "4e", 0.5, 0.1493, 0.6982]], "relaxed_in": "HSE06", "starting_structure": "a calculated one from the Materials Project"}, "values": {"bulk_modulus_in_HSE06_in_GPa": null, "shear_modulus_in_HSE06_in_GPa": null, "Young's_modulus_in_HSE06_in_GPa": null}, "notes_on_the_results": {"notes": ["There are no reliable elastic constants in HSE06. The change in r²SCAN's energies between the two k-meshes doesn't fit a stress that is linear in the strain, so it can't correct for the coarse k-mesh.", "A linear fit to the stresses all the same gives, in GPa, C₁₁ = 199, C₁₂ = 68.4, C₁₃ = 85.0, C₂₂ = 300, C₂₃ = 121, C₃₃ = 272, C₄₄ = 123, C₅₅ = 81.1, C₆₆ = 76.6 (atoms relaxed under strains of about 2%, x along a and y in the plane of a and b, averaged over magnetic domains). Hill's mean of those gives a bulk modulus of 143 GPa and a shear modulus of 87.3 GPa. These numbers may be far off, and don't count as results."]}, "run_times": {"this_calculation": ["r²SCAN relaxation in a fixed cell for the elastic constants, 10 runs (4 atoms, 19×19×19 k-mesh, spin-polarised): from 7.3 min to 47 min (both of those: 6 steps) on 16 vCPUs, summing to 4.1 h.", "r²SCAN relaxation in a fixed cell for the elastic constants, with its SCF unconverged, 3 runs (4 atoms, 19×19×19 k-mesh, spin-polarised): 11 to 23 min each on 16 vCPUs, summing to 45 min.", "HSE06 relaxation in a fixed cell for the elastic constants, 9 runs (4 atoms, 8×8×8 k-mesh, spin-polarised): from 9.3 min (5 steps) to 77 min (6 steps) on 16 vCPUs, summing to 4.6 h.", "r²SCAN single point for the elastic constants, 17 runs (4 atoms, spin-polarised): from 2.8 min (8×8×8 k-mesh) to 8.8 min (600 k-points) on 4 vCPUs, summing to 82 min.", "r²SCAN single point for the elastic constants, 11 runs (4 atoms, 19×19×19 k-mesh, spin-polarised): 1.8 to 15 min each on 16 vCPUs, summing to 74 min.", "r²SCAN single point for the elastic constants, with its SCF unconverged (4 atoms, 19×19×19 k-mesh, spin-polarised): 22 min on 16 vCPUs (Intel Xeon).", "HSE06 single point for the elastic constants, 8 runs (4 atoms, 600 k-points, spin-polarised): 5.6 to 75 min each on 16 vCPUs, summing to 3.3 h.", "Together these used 235 vCPU-hours."]}}